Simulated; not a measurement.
{"formula": "Rb2AgAs3Se6", "space_group": "P2_1/c", "property": "point defect", "of": {"defect": "F on Se's site", "site": ["Se", "4e", 0.0858, 0.2358, 0.0505]}, "method": {"name": "r²SCAN+rVV10 supercell at one k-point, searched from several starting structures in PBEsol, corrected for its size, and set against HSE06's band edges", "program": "VASP 6.6.1, with our DFT code for the band edges and the permittivity, and pydefect 0.10.1 for the correction"}, "notes": ["F₂ is taken as no richer than at 1000 K and 1 bar, and all else is at 0 K.", "Only the nearest neighbours are listed, so longer bonds may be left out.", "The remaining notes are on the crystal's structure and ground state.", "r²SCAN+rVV10 puts Cu's and Ag's filled d levels too high, so such a compound's gap is typically 0.6 to 1.1 eV too narrow, and can close."], "values": {"host_band_gap_eV": 2.14, "stable_charges": [1, -1], "transition_levels": [{"charges": "+1/-1", "above_valence_band_eV": 1.22, "below_conduction_band_eV": 0.93}], "formation_energy_with_fermi_level_at_valence_band_top_eV": {"+1": 0.31, "0": 1.69, "-1": 2.74}, "formation_energy_with_fermi_level_in_mid_gap_eV": 1.38, "growth_for_these_energies": {"favours_the_defect": "most", "chemical_potentials_from_elements_at_0_K_eV": {"F": -3.4, "Se": -0.26}, "in_equilibrium_with": ["elemental As", "solid RbAg₂As₃Se₆ from the Materials Project", "solid Ag₂Se from the Materials Project", "solid Rb₂AsF₅ (structure by analogy)"]}, "capture_of_a_carrier": {"charge_before": 0, "captures": "electron", "zero_phonon_line_eV": 1.1, "relaxation_energy_eV": 0.57, "mean_phonon_energy_meV": 20, "huang_rhys_factor": 27.8, "classical_barrier_to_nonradiative_capture_eV": 0.12, "emission_peak_if_radiative_eV": 0.53, "emission_width_at_300_K_eV": 0.41}}, "structure": {"cell": {"a": 12.712, "b": 7.702, "c": 18.233, "beta": 128.44}, "sites": [["Rb", "4e", 0.0799, 0.1105, 0.2328], ["Rb", "4e", 0.2763, 0.6299, 0.6104], ["Ag", "4e", 0.0285, 0.0057, 0.425], ["As", "4e", 0.2811, 0.0905, 0.6541], ["As", "4e", 0.3399, 0.5442, 0.3684], ["As", "4e", 0.3898, 0.1613, 0.5065], ["Se", "4e", 0.0858, 0.2358, 0.0505], ["Se", "4e", 0.1578, 0.6783, 0.231], ["Se", "4e", 0.2241, 0.1051, 0.9182], ["Se", "4e", 0.2531, 0.5832, 0.9567], ["Se", "4e", 0.3855, 0.2113, 0.8086], ["Se", "4e", 0.4567, 0.2354, 0.6606]], "relaxed_in": "r²SCAN+rVV10", "starting_structure": "a measured one from the Crystallography Open Database"}, "ground_state": {"method": "r²SCAN+rVV10", "program": "our DFT code", "energy_above_hull_meV_per_atom": 0, "magnetic_order": "none"}, "notes_on_the_results": {"notes": ["Charges from +1 to −1 were calculated, in a supercell of 96 atoms whose images lie 14.9 Å apart. There, at one mean-value k-point, away from Γ, VASP relaxed 14 defect structures with PBEsol, and then, with r²SCAN+rVV10, the best at each charge that the defect held. A relaxation stops, often at its first step in the second functional, once it is predicted to gain under 4 meV more in the first or 8 meV in the second, and that gain is counted. One that runs out of steps may have up to 50 meV left. The size correction (after Kumagai and Oba) uses a static permittivity of 8.1 to 10.9 by axis. Of three sites it is on the one that is lowest at a charge of +1, by 0.04 and 0.26 eV in PBEsol. Its other charges were started only there, and on another site its levels may differ. Of the six sites that Se has, only three were calculated.", "Aligned by the mean electrostatic potential, HSE06's valence-band top lies 0.30 eV below r²SCAN+rVV10's, and its conduction-band bottom 0.27 eV above r²SCAN+rVV10's, whose gap is 1.57 eV with the supercell's settings. Unless it is said below, a deep level stays put while those edges move, so its depth changes by that edge's shift.", "The level (+1/−1) takes more than one electron at once (negative U), and there the charge 0 lies 0.17 eV higher.", "At a charge of +1, it has 1 As at 1.85 Å, where Se had 1 As at 2.38 Å and 2 Ag at 2.73 to 2.77 Å (of which 2 Ag are now 3.39 to 3.51 Å away), and lies 0.8 Å off the site. At a charge of −1, it has 1 As at 2.13 Å and 2 Rb at 2.68 to 2.81 Å, where Se had 1 As at 2.38 Å and 2 Ag at 2.73 to 2.77 Å (of which 2 Ag are now 2.98 to 4.08 Å away), and lies 1.3 Å off the site, and one As atom has moved 1.3 Å towards the defect's site.", "At a charge of 0 the defect can capture an electron from the conduction-band bottom, which frees 1.10 eV. The atoms then move, by 6.6 amu^½ Å in mass-weighted distance, and give 0.57 eV to phonons, so the emission peaks at 0.53 eV. Of that relaxation, 0.05 eV is the correction for the cell's size, mostly for the ions' polarisation beyond it. The motion and its forces are only those within the cell. By the forces that set off that motion, the phonons' mean energy is 20 meV, and so the Huang–Rhys factor is 28. That makes the band 0.25 eV wide at half its height in the cold, and 0.41 eV at 300 K. The two states' parabolas cross 0.12 eV up, which is the classical barrier to capture without light. Any error in HSE06's gap passes into these energies. This capture is at the level (0/−1), 1.04 eV above the valence-band top and 1.10 eV below the conduction-band bottom. That isn't among the levels above, since the state at a charge of 0 misses being stable by 0.17 eV where it comes nearest. In that state, with one unpaired electron and 60% of the atoms' spin on one As and one Se, it has 1 As at 2.04 Å and 1 Rb at 2.77 Å, where Se had 1 As at 2.38 Å and 2 Ag at 2.73 to 2.77 Å (of which 2 Ag are now 3.20 to 4.00 Å away), and lies 1.0 Å off the site, and one As atom has moved 1.0 Å towards the defect's site. Stiff modes rule the phonons' mean energy, so the Huang–Rhys factor is a lower bound. In our tests in GaN, this method's emission peaks were 0.15 to 0.9 eV too low."], "on_the_method": {"known_error": "Twenty donors' levels were 0.15 eV from measured ones on average, but the seven deeper than 0.1 eV were 0.4 off and the worst 1.4; formation energies were 0.5 eV off for Schottky and Frenkel pairs, nearly all in halides, and a like calculation of neutral oxygen vacancies was 0.8 eV off."}}, "run_times": {"this_property": ["Our DFT code, r²SCAN single point, 2 runs (48 atoms): 16 s (12 k-points) and 36 s (32 k-points) on 16 vCPUs (Intel Xeon).", "Our DFT code, r²SCAN single point with band energies, 4 runs (48 atoms): from 36 s (18 k-points, bands at 4 k-points) to 1.9 min (12 k-points, bands at 43 k-points) on 16 vCPUs, summing to 4.4 min.", "Our DFT code, HSE06 single point with band energies (48 atoms, 4 k-points, bands at 3 k-points): 3.0 h on 32 vCPUs (Intel Xeon).", "Our DFT code, r²SCAN DFPT Γ-point phonons, permittivity and Born charges with their ground state (48 atoms, 12 k-points, further k-points of its own for the field's response): 9.8 min on 16 vCPUs (Intel Xeon).", "pydefect, finite-size charge corrections, 18 runs: 2 to 4 s each on 4 vCPUs, summing to 42 s.", "Its runs, timed or not, include those on the perfect crystal, and any on an element, but not those behind its hull of competing phases."]}}